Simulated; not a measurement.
{"formula": "SrCa2Ag", "space_group": "Cmcm", "property": "orbital make-up of the electronic states", "method": {"name": "r²SCAN, with Löwdin's projections of the states", "program": "our DFT code", "known_error": "In our tests on 61 crystals, our DFT code and VASP agreed within 0.05 eV on a centre and 1 point on a share nine times in ten, but another choice of orbitals often changes a share by 10 to 60% of itself, and typically moves a centre by 0.1 eV, or by 0.3 for an early metal's d and 0.7 for a metal's p."}, "notes": ["Our DFT code projects the states on free atoms' orbitals, made orthogonal by Löwdin's method, and our own script averages over energy, so counts and shares are approximate."], "caution": "Some of these results are doubtful; see the notes after them.", "values": {"filled_shells": null, "shares_at_the_fermi_level_percent": null}, "structure": {"cell": {"a": 4.431, "b": 13.34, "c": 10.012}, "sites": [["Sr", "4c", 0, 0.068, 0.25], ["Ca", "8f", 0, 0.3514, 0.0629], ["Ag", "4c", 0, 0.7563, 0.25]], "relaxed_in": "r²SCAN", "starting_structure": "a calculated one from the Alexandria database"}, "ground_state": {"method": "r²SCAN", "program": "our DFT code", "energy_above_hull_meV_per_atom": 14, "magnetic_order": "ferromagnetic", "kind_of_order_is_decided_in_this_method": false}, "notes_on_the_results": {"notes": ["A run for this analysis departs from the ground state's: a moment differs by 0.21 μB. So one of the two isn't converged, or they are in different states. For that reason its figures, which follow, don't count as the crystal's values. Filled states per atom, of the shells that this analysis covers, with their centre, and in brackets their mean energies around the 10% and the 90% mark: Ag 4d, 9.9 electrons at −5.06 eV (−5.16 to −4.98). Energies are from the Fermi level, and states are counted down to −12 eV. A shell may have gaps between its marks, and a little weight in a distant band can pull either one far out.", "A run for this analysis departs from the ground state's: a moment differs by 0.21 μB. So one of the two isn't converged, or they are in different states. For that reason its figures, which follow, don't count as the crystal's values. States at the Fermi level, per eV and per atom of each element: Sr 4d 0.852, Ca 3d 0.619 and Ag 4d 0.025. So the states there are 24% Sr 4d, 35% Ca 3d, 1% Ag 4d and 40% in other orbitals. The d shells of Sr and Ca are wide enough to take in part of their neighbours' states, so their shares can be too high. All the states, of both spins, per eV and atom: 0.881 at the Fermi level. Below it they average 0.695 over 0.3 eV and 0.539 over 1.5 eV, and above it 1.137 and 1.230. Within 1.5 eV of the Fermi level, and averaged over about 0.1 eV, that density is highest (1.54) at +0.50 eV. It is lowest (0.36) at −1.25 eV.", "The remaining notes are on the crystal's structure and ground state.", "The magnetic order is undecided, since the lowest states are too close to rank with confidence. DFT often gives a metal weak moments that the real one lacks, so this one's may not be real."]}, "run_times": {"this_property": ["Our DFT code, r²SCAN single point with density of states, 4 runs (8 atoms, 1,792-point k-mesh for the density of states, spin-polarised): from 2.9 min (324 k-points) to 3.9 min (1,014 k-points) on 16 vCPUs (AMD EPYC), summing to 13 min.", "Of these, the runs added for the analysis of the shells (methods run: r²SCAN) used 1.8 vCPU-hours.", "Of these, the runs added for the analysis of the Fermi level (methods run: r²SCAN) used 1.7 vCPU-hours.", "A calculation may also rest on runs that weren't added for it."]}}